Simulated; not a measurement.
{"property": "core-level binding energies and their shifts (XPS)", "surface": "fluorinated monoclinic ZrO₂(001), with 7.5 bridging F per nm²", "species": "SiMe3Cl (chlorotrimethylsilane), after a reaction on the surface. It is split into C3H9Si (bonded to the surface's O) and Cl (bonded to the surface's Zr). Within the adsorbate 1 Si–Cl bond opened.", "structure_from": "r²SCAN+rVV10 in our DFT code relaxed it, after a search with a learned potential. That search was for the whole adsorbate and met this product on the way, so other products may lie lower, and the barrier to it wasn't calculated. In that functional it lies at -1.36 eV from the clean slab and the free adsorbate.", "series": ["Core levels of the products of the adsorption of SiMe3Cl on monoclinic ZrO₂(001), changing how the surface is ended"], "slab": "The slab was cut from the bulk crystal, with 4 trilayers, of which the lowest is held. Water was split on it, at places that were sought with the learned potential PET-MAD and ranked in r²SCAN+rVV10, and each OH was then replaced by F. Its back has the same ending, which is held too. Here its cell has 16 F, 56 O, 32 Zr, Si, 3 C, 9 H and Cl in all, on 1.07 nm², which makes 0.93 of the added species per nm².", "definition": "A binding energy is the energy that takes one electron out of that atom's core shell, with the other electrons relaxed and the nuclei held, as in the main line of an X-ray photoelectron spectrum (XPS). It counts from the clean face's vacuum level, with the substrate's own lines held where they are on the clean face, as spectra are aligned in practice. A measured spectrum counts from the sample's Fermi level, and so lies several eV lower, so it's the distances between the lines here, the substrate's included, that compare with one. A shift is this line less the other, so that a positive one is a higher binding energy. Its initial-state part is the change in the depth of the shell's Kohn–Sham level without a hole, and its final-state part is the rest, which is negative where the hole is better screened. Satellites, multiplets and vibrations are left out.", "method": "Plane-wave PAW DFT in VASP 6.6.1, in r²SCAN, HSE06 and PBEsol, all on that one structure, with a cutoff of 450 eV, real-space projectors, Gaussian smearing of 0.05 eV, the Γ point, and the Coulomb kernel cut off across the vacuum. The PAW files are F, O, Zr_sv, Si_GW, C, H and Cl_GW. Each energy is the difference of two self-consistent total energies, with and without the hole (ΔSCF). The hole is spherical and has no spin, and the rest of the core is frozen. The runs have no spin. The electron leaves the slab. Our own classical correction turns the thin slab, with a hole in every cell, into a thick solid with one hole. It treats the hole as a charge in a layered dielectric (after Komsa and Pasquarello, Phys. Rev. Lett. 110, 095505, 2013), whose permittivity is the slab's own answer to a field in r²SCAN. With a hole the bands' fillings are held, with few or no empty bands, so VASP's warnings of too few bands and of their order are expected. The energy is minimised until a step gains under 3 meV, or for at most 16 steps (twice, if those still gain over 30), in PBEsol from the ground state's orbitals, and then in each other functional from the last one's. That aims at the state which grows out of the ground state, though where the hole pulls an empty level down, electrons can drift into it. Charges are Bader's, from critic2, and count the hole's own. They're only a rough guide to a shift, since a hole makes its atom's basin swell, and the border between two atoms of one element moves easily. So a species' gain of Bader electrons overstates what the hole draws from the slab, most of all where its atom is bonded to the surface. A bond here is a distance within about 0.4 Å of the sum of two covalent radii. For H that is 0.3 Å, so a line's fragment may be named without an H that bridges to the surface.", "scale": "The calculation gives only differences, so each functional is made to match one measured line of each element, which no shift depends on: Si 2p3/2 at 107.1 eV in SiH4 gas (our estimate from the 107.3 eV that Ozaki et al., 2016 give for Si 2p, which we take for the doublet's centre); Cl 2p3/2 at 207.39 eV in HCl gas (as given by Beach, 1985); C 1s at 290.84 eV in CH4 gas (as given by Wang and Chong, 2025); Zr 3d5/2 at 178.8 eV from the Fermi level in zirconium (as given by the X-Ray Data Booklet), with HSE06 made to match r²SCAN on ZrCl4 gas instead; O 1s at 539.9 eV in H2O gas (as given by Ozaki et al., 2016). ", "known_errors": "Our lab check was on OH, water and small molecules on oxides, half of them on TiO₂. r²SCAN missed 14 measured shifts between two lines of one element in one sample by 0.30 eV on average, or 11% of their mean size (HSE06 by 0.31 eV and PBEsol by 0.29 eV), and by 1.1 at most, and had the right sign in 14 of the 14 of 0.2 eV or more. It missed 4 distances between lines of unlike elements by 0.34 eV on average, or 0.16% (HSE06 by 0.26 eV and PBEsol by 0.53 eV), and by 0.5 at most. That met our own marks. It had no case like this one, with such a species on this sort of substrate, so these values' errors may be larger. A transition metal's own line in a compound is less sure: r²SCAN missed 6 measured shifts of Ti, Cr, Fe and Co between gases by 0.45 eV on average, or 18% (HSE06 by 0.30 eV). The scale of Zr is set in a metallic crystal, and carries over to other materials less well. On such scales r²SCAN's binding energies of gases were off from measurements by -0.1 to +0.1 eV for Sn, -1.2 to -0.3 eV for Ti, -1.1 to -0.3 eV for Cr, +0.3 to +0.4 eV for Fe and +0.2 to +0.9 eV for Co (at most 0.3%), and no other element was tested. A distance between such a line and another element's has that error too, and shifts between like compounds should be surer. On the molecules by which we chose the PAW files, r²SCAN's shifts differed on average from those of all-electron PySCF, whose whole core relaxes, by 0.18 eV for Si (7%; 6 molecules; 0.11 eV in the final-state part alone), 0.09 eV for Cl (3%; 7 molecules; 0.03 eV in the final-state part alone), 0.05 eV for C (1%; 10 molecules; 0.03 eV in the final-state part alone), 0.05 eV for Zr (2%; 4 molecules; 0.05 eV in the final-state part alone) and 0.03 eV for O (2%; 8 molecules; 0.05 eV in the final-state part alone). In tests on a few insulators and semiconductors, a line moved by 0.03 eV on average and 0.16 at most with the holes twice as far apart, at the same coverage (21 holes, in PBEsol); by 0.03 eV on average and 0.10 at most with a thicker slab (9 holes, in PBEsol); by 0.01 eV on average and 0.08 at most with a finer k-mesh (15 holes, in PBEsol); by 0.03 eV on average and 0.13 at most with a cutoff of 600 eV and exact projectors (9 holes, in r²SCAN). Between our thin slabs of one compound, the distance of the substrate's own lines from each other varies by up to about 0.4 eV (0.7 in SrTiO₃). No shift of a surface species from a free molecule was checked against measurements, and such a one also has the error of the face's vacuum level. The lines are for this coverage, and include the field of the species in the other cells. In three PBEsol tests outside metals, a quarter of the coverage moved a line by 0.14 to 0.37 eV, or 14 to 27% of the species' change to the vacuum level. A line also depends on its structure: bonds 0.02 Å shorter moved one molecule's Hf 4f by 0.22 eV.", "substrate": {"about": "Its own lines are of a hole on one atom near the clean slab's middle, which is only 5 Å under its outermost atoms, moved by their initial-state shifts to the mean of that element's atoms there.", "binding_energy_eV": {"Zr 3d5/2": {"r²SCAN": 187.76, "HSE06": 187.83, "PBEsol": 187.36}, "O 1s": {"r²SCAN": 536.13, "HSE06": 536.17, "PBEsol": 536.22}}, "standard_deviation_of_those_atoms'_levels_in_r²SCAN_eV": {"Zr": 0.04, "O": 0.14}, "electronic_permittivity_in_the_slab's_middle_in_r²SCAN": 4.6, "change_of_the_vacuum_level_from_the_clean_face's_in_r²SCAN_eV": -0.24}, "lines": [{"line": "Si 2p3/2", "atom": "Si1", "which_is": "Si in C3H9Si, bonded to 3 C, and to O of the surface", "atoms_like_it_with_itself": 1, "bond_lengths_ang": {"C": [1.86, 1.86, 1.87], "surface O": [1.72]}, "height_over_the_clean_face's_outermost_heavy_atom_ang": 1.6, "binding_energy_eV": {"r²SCAN": 106.23, "HSE06": 106.29, "PBEsol": 106.17}, "shifts": [{"from": "free SiMe3Cl's Si bonded to 3 C and Cl", "eV": {"r²SCAN": -0.69, "HSE06": -0.66, "PBEsol": -0.72}, "initial-state_part_in_r²SCAN_eV": 0.37, "final-state_part_in_r²SCAN_eV": -1.06}], "in_r²SCAN": {"bader_charge_without_and_with_the_hole_e": [2.88, 2.1], "species'_gain_of_bader_electrons_with_the_hole": 0.25, "correction_for_the_hole's_images_already_included_eV": 3.37}}, {"line": "Cl 2p3/2", "atom": "Cl2", "which_is": "Cl, bonded to Zr of the surface", "atoms_like_it_with_itself": 1, "bond_lengths_ang": {"surface Zr": [2.45]}, "height_over_the_clean_face's_outermost_heavy_atom_ang": 1.2, "binding_energy_eV": {"r²SCAN": 203.45, "HSE06": 203.47, "PBEsol": 203.49}, "shifts": [{"from": "free SiMe3Cl's Cl bonded to Si", "eV": {"r²SCAN": -1.88, "HSE06": -1.83, "PBEsol": -1.83}, "initial-state_part_in_r²SCAN_eV": -0.25, "final-state_part_in_r²SCAN_eV": -1.63}], "in_r²SCAN": {"bader_charge_without_and_with_the_hole_e": [-0.65, 0.06], "species'_gain_of_bader_electrons_with_the_hole": 0.24, "correction_for_the_hole's_images_already_included_eV": 3.19}}, {"line": "C 1s", "atom": "C3", "which_is": "C in C3H9Si, bonded to 3 H and Si", "atoms_like_it_with_itself": 2, "bond_lengths_ang": {"H": [1.09, 1.09, 1.09], "Si": [1.86]}, "height_over_the_clean_face's_outermost_heavy_atom_ang": 2.5, "binding_energy_eV": {"r²SCAN": 289.17, "HSE06": 289.22, "PBEsol": 289.21}, "shifts": [{"from": "free SiMe3Cl's C bonded to 3 H and Si", "eV": {"r²SCAN": -0.98, "HSE06": -0.95, "PBEsol": -0.99}, "initial-state_part_in_r²SCAN_eV": 0.07, "final-state_part_in_r²SCAN_eV": -1.05}], "in_r²SCAN": {"bader_charge_without_and_with_the_hole_e": [-0.73, -1.42], "species'_gain_of_bader_electrons_with_the_hole": 0.13, "correction_for_the_hole's_images_already_included_eV": 3.5}}, {"line": "C 1s", "atom": "C4", "which_is": "C in C3H9Si, bonded to 3 H and Si", "atoms_like_it_with_itself": 1, "bond_lengths_ang": {"H": [1.09, 1.09, 1.1], "Si": [1.87]}, "height_over_the_clean_face's_outermost_heavy_atom_ang": 1.5, "binding_energy_eV": {"r²SCAN": 289.52, "HSE06": 289.58, "PBEsol": 289.53}, "shifts": [{"from": "free SiMe3Cl's C bonded to 3 H and Si", "eV": {"r²SCAN": -0.62, "HSE06": -0.59, "PBEsol": -0.66}, "initial-state_part_in_r²SCAN_eV": 0.65, "final-state_part_in_r²SCAN_eV": -1.27}], "in_r²SCAN": {"bader_charge_without_and_with_the_hole_e": [-0.65, -1.4], "species'_gain_of_bader_electrons_with_the_hole": 0.12, "correction_for_the_hole's_images_already_included_eV": 3.33}}, {"line": "Zr 3d5/2", "atom": "Zr5", "which_is": "surface Zr bonded to 4 O and 2 F, and to Cl of the species", "atoms_like_it_with_itself": 1, "bond_lengths_ang": {"O": [2.05, 2.13, 2.25, 2.31], "F": [2.11, 2.12], "species Cl": [2.45]}, "height_over_the_clean_face's_outermost_heavy_atom_ang": -0.9, "binding_energy_eV": {"r²SCAN": 188.21, "HSE06": 188.32, "PBEsol": 187.76}, "shifts": [{"from": "the substrate's own line", "eV": {"r²SCAN": 0.45, "HSE06": 0.49, "PBEsol": 0.4}, "initial-state_part_in_r²SCAN_eV": 0.33, "final-state_part_in_r²SCAN_eV": 0.12}], "in_r²SCAN": {"bader_charge_without_and_with_the_hole_e": [2.68, 2.7], "correction_for_the_hole's_images_already_included_eV": 3.02}}, {"line": "O 1s", "atom": "O6", "which_is": "surface O bonded to 2 Zr, and to Si of the species", "atoms_like_it_with_itself": 1, "bond_lengths_ang": {"Zr": [2.13, 2.15], "species Si": [1.72]}, "height_over_the_clean_face's_outermost_heavy_atom_ang": 0.0, "binding_energy_eV": {"r²SCAN": 536.78, "HSE06": 536.82, "PBEsol": 536.82}, "shifts": [{"from": "the substrate's own line", "eV": {"r²SCAN": 0.65, "HSE06": 0.64, "PBEsol": 0.6}, "initial-state_part_in_r²SCAN_eV": 0.09, "final-state_part_in_r²SCAN_eV": 0.56}], "in_r²SCAN": {"bader_charge_without_and_with_the_hole_e": [-1.46, -0.89], "correction_for_the_hole's_images_already_included_eV": 3.12}}], "agreement_of_the_functionals": {"shifts_whose_sign_they_agree_on": 6, "shifts_whose_sign_they_disagree_on": 0, "their_mean_span": "0.06 eV, or 7% of the shifts' mean size"}, "clean_face's_top_atoms'_binding_energies_in_r²SCAN_eV": ["Zr bonded to 4 O and 2 F, 1.1 Å deep: 187.94", "O bonded to 2 Zr, 0.2 Å deep: 535.60", "Zr bonded to 5 O and 2 F, 1.4 Å deep: 188.08", "O bonded to 3 Zr, 1.8 Å deep: 536.08", "O bonded to 4 Zr, 2.5 Å deep: 536.50"], "structure": {"about": "In Å, with z along the outward normal. The atoms with lines are numbered, and the rest of the species and the slab's nearest atoms follow.", "cell_ang": [[10.255, 0.0, 0.0], [0.0, 10.464, 0.0], [0.0, 0.0, 25.0]], "atoms": ["Si1 0.00 0.00 0.00", "Cl2 3.25 -0.30 -0.41", "C3 0.56 1.52 0.91", "C4 -1.87 0.07 -0.10", "Zr5 2.19 -1.01 -2.49", "O6 0.54 0.02 -1.63", "C 0.37 -1.56 0.95", "H -0.02 -1.39 1.96", "H -0.16 -2.41 0.53", "H 1.42 -1.80 1.03", "H -2.27 0.30 0.89", "H -2.28 0.84 -0.75", "H -2.30 -0.91 -0.32", "H 0.07 2.42 0.54", "H 0.28 1.39 1.97", "H 1.64 1.66 0.86", "O 3.44 0.34 -3.40", "F 1.14 -2.59 -1.56", "F 3.79 -2.39 -2.37", "Zr -0.01 1.50 -3.09", "O 1.59 -2.54 -4.03", "O 1.07 0.02 -4.23", "O -4.30 0.08 -1.87", "F 1.17 2.58 -1.69", "Zr -3.01 -1.06 -2.72", "F -1.31 -2.31 -2.25", "F -3.97 2.67 -1.60", "F -4.00 -2.55 -1.60", "F -1.33 2.93 -2.20", "O -1.68 0.37 -3.38", "Zr 0.09 -3.76 -2.99", "Zr 2.68 1.08 -5.27"]}, "run_times": ["the ground state of a slab in VASP, in PBEsol and then r²SCAN and then HSE06, with its answer to a field (118 atoms): 2,421 s on 16 vCPUs (AMD EPYC).", "a core hole of a slab in VASP, in PBEsol and then r²SCAN and then HSE06, 6 runs (118 atoms): 1,099 to 1,498 s each on 16 vCPUs (AMD EPYC, Intel Xeon)."]}